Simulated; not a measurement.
{"formula": "RuGe", "space_group": "P2_13", "property": "relaxed structure and ground state", "method": {"name": "r²SCAN", "program": "ABINIT 10.8.3", "in_general": "The crystal is relaxed with density functional theory in ABINIT, a plane-wave PAW code, using r²SCAN, a meta-GGA functional, with spin. DFT starts from a learned potential's guess (PET-MAD or PET-OMat) where that lies near the starting structure, and from the starting structure too where the guess goes far. A few collinear magnetic orders are tried wherever a moment survives, and the relaxation keeps the starting symmetry unless such an order lowers it. All this is at 0 K, for perfectly ordered crystals, without zero-point energy, spin–orbit coupling, a Hubbard U or long-range dispersion forces. ABINIT's PAW files are the JTH set, which was made with PBE."}, "structure": {"cell": {"a": 4.865}, "sites": [["Ru", "4a", 0.3726, 0.3726, 0.3726], ["Ge", "4a", 0.6639, 0.6639, 0.6639]], "relaxed_in": "r²SCAN", "starting_structure": "a calculated one from the Materials Project", "before_relaxation": {"space_group": "P2_13", "cell": {"a": 4.857}, "sites": [["Ru", "4a", 0.3725, 0.3725, 0.3725], ["Ge", "4a", 0.664, 0.664, 0.664]]}}, "values": {"volume_Å3_per_atom": 14.39, "density_g_per_cm3": 10.02, "formation_energy_eV_per_atom": -0.252, "band_gap_eV": 0.17, "least_direct_gap_eV": 0.28, "magnetic_order": "none"}, "notes_on_the_results": {"notes": ["Relaxed RuGe: space group P2_13, 8 atoms in the primitive cell, 14.39 Å³ per atom, 10.02 g/cm³", "Neighbours: Ru has 7 Ge (1 at 2.45, 3 at 2.48 and 3 at 2.81 Å) and 6 Ru at 2.98 Å. Ge has 7 Ru (1 at 2.45, 3 at 2.48 and 3 at 2.81 Å). The shortest Ge–Ge distance is 3.03 Å.", "Formation energy: −0.252 eV per atom, from hcp Ru (space group P6_3/mmc) and Ge (space group Fd-3m).", "Magnetism: no moments survive from a start with parallel spins.", "Band gap (r²SCAN): 0.17 eV, indirect, from a point near k = (0.21, 0, 0) to a point near k = (0.25, 0.25, 0). The least direct gap is 0.28 eV, at a point near k = (0.34, 0.01, 0.11). Here k is in the reciprocal axes of the conventional cell."]}, "run_times": {"this_calculation": ["ABINIT, r²SCAN single point, 3 runs (8 atoms): from 1.7 min (250 k-points) to 1.9 min (54 k-points, spin-polarised, light settings) on 16 vCPUs, summing to 5.5 min.", "The learned potential PET-OMat, finite-difference Hessian to precondition DFT's relaxation (8 atoms): 9 s on 4 vCPUs (AMD EPYC).", "ABINIT, r²SCAN relaxation (8 atoms, 5×5×5 k-mesh, 2 steps): 90 s on 16 vCPUs (Intel Xeon).", "ABINIT, r²SCAN single point with band energies (8 atoms, 250 k-points, bands at 140 k-points): 4.2 min on 16 vCPUs (AMD EPYC).", "Together these used 3.0 vCPU-hours."]}}